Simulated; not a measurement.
{"series": "B adatoms on faces of Nb", "what_changes": "the face", "about": "These values are gathered from the members' own records, and the series may have further members that aren't given here. A pair of members is compared in the methods that have both. The methods disagree on it if two put it in opposite orders, each by more than any stated margin, and it's otherwise too close to tell if one is within that margin. Signs are counted likewise. A percentage is null where the mean size is within the margin. Agreement between methods doesn't show that they're right.", "quantities": [{"quantity": "adsorption energy, in eV", "methods_and_checks": ["Plane-wave PAW in the DFT code. Sites and paths were searched on a learned potential that was corrected to each member's first method, and were converged in every semilocal one, while any hybrid's values are single points. An adsorption energy is from the clean slab and the free atom, and is negative where the atom binds. Against 26 measured adsorption energies of metal atoms, nearly all on metals, r²SCAN+rVV10's median error is 26% (0.53 eV; always guessing the measured median gives 15%), and it binds too strongly in 21. That misses our mark of 10%."], "members": [{"member": "Nb(100)", "note": "Its own record lists a doubt.", "r²SCAN+rVV10": -7.543, "PBEsol": -7.836, "RPBE": -6.988}, {"member": "Nb(110)", "note": "Its own record lists a doubt, and the adatom is only metastable on the surface. A rearranged structure has an adsorption energy of -6.43 eV in r²SCAN+rVV10.", "r²SCAN+rVV10": -6.201, "PBEsol": -6.4, "RPBE": -5.728}], "agreement": {"margin": 0.02, "all methods": {"on_each_member's_sign": {"agree": 2, "disagree": 0}, "on_each_pair's_order": {"agree": 1, "disagree": 0}}, "PBEsol against r²SCAN+rVV10": {"on_each_member's_sign": {"agree": 2, "disagree": 0}, "on_each_pair's_order": {"agree": 1, "disagree": 0}, "mean_difference": -0.246, "mean_absolute_difference_as_percent_of_the_mean_size": 3.6, "mean_absolute_difference_in_changes_between_members_as_percent_of_their_mean_size": 7.0}, "RPBE against r²SCAN+rVV10": {"on_each_member's_sign": {"agree": 2, "disagree": 0}, "on_each_pair's_order": {"agree": 1, "disagree": 0}, "mean_difference": 0.514, "mean_absolute_difference_as_percent_of_the_mean_size": 7.5, "mean_absolute_difference_in_changes_between_members_as_percent_of_their_mean_size": 6.1}}}]}